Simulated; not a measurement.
{"formula": "Ca5CuO6", "space_group": "C2/m", "property": "refractive index and optical absorption", "method": {"name": "r²SCAN by independent particles, moved to HSE06's gap, without excitons, local fields, phonons or spin–orbit coupling", "program": "dft", "known_error": "We have no test on magnets, and in our tests on 54 other crystals with direct gaps over 1.2 eV, it missed the refractive index measured below the gap by 3% on average."}, "notes": ["The onsets share the error of HSE06's gap. In our tests on nine magnetic oxides of copper, HSE06's gap was always wider than the measured one, by 1.4 eV on average.", "The remaining notes are on the crystal's structure and ground state.", "r²SCAN can choose the wrong magnetic order, or give one to a crystal that really has none."], "caution": "Some of these results are doubtful; see the notes after them.", "values": {"refractive_index_at_long_wavelengths": 1.87, "electronic_permittivity": 3.48, "refractive_index_at_589_nm": 1.91, "refractive_index_at_589_nm_by_polarisation": {"along b": 1.89, "at 51° from a": 1.9, "at 34° from c": 1.93}, "birefringence_at_long_wavelengths": 0.038, "birefringence_at_589_nm": 0.04, "abbe_number": 26, "onset_of_direct_absorption_at_1_per_μm_eV": 3.1, "onset_above_band_gap_eV": 0.1, "onset_of_direct_absorption_at_10_per_μm_eV": 3.72, "direct_absorption_at_589_nm_per_μm": 0, "efficiency_of_an_ideal_solar_cell_0.5_μm_thick_by_direct_absorption_percent": 1.3}, "structure": {"cell": {"a": 5.713, "b": 10.109, "c": 5.704, "beta": 107.64}, "sites": [["Ca", "2a", 0, 0, 0], ["Ca", "4g", 0, 0.3359, 0], ["Ca", "4h", 0, 0.1698, 0.5], ["Cu", "2d", 0, 0.5, 0.5], ["O", "4i", 0.2747, 0, 0.7223], ["O", "8j", 0.2428, 0.1662, 0.2427]], "relaxed_in": "r²SCAN", "starting_structure": "a calculated one from the Alexandria database"}, "ground_state": {"method": "r²SCAN", "program": "dft", "energy_above_hull_meV_per_atom": 94, "magnetic_order": "antiferromagnetic", "kind_of_order_is_decided_in_this_method": false}, "notes_on_the_results": {"notes": ["Every transition is moved up by 2.13 eV, which makes the least direct gap 3.08 eV, as in HSE06. The band gap in HSE06 is 3.01 eV, and without phonons nothing is absorbed between the two.", "The transition across r²SCAN's least direct gap is forbidden or nearly so: its Kane energy 2|p|²/m is under 0.01 eV. No transition at that point up to 3.0 eV higher has a mean Kane energy of 1 eV.", "Some polarisation reaches 1 per μm at 3.09 eV, but from 3.21 to 3.58 eV none does, and only at 3.72 eV do they all. The first polarisation lies along b and the last along b, 0° apart. In between, the strongest absorption falls back to 0.00 per μm, at 3.36 eV.", "Up to 10 eV, the mean ε₂, smoothed, has peaks of 1.3 at 4.3 eV, 2.0 at 5.7 eV and 3.5 at 9.0 eV.", "Sunlight (AM1.5G) offers 1.8 mA/cm² above the band gap of 3.01 eV, of which a film 500 nm thick on a mirror, with no reflection at its front, absorbs 0.5 by direct transitions. With only the radiative loss of a perfect absorber with that gap, a film's efficiency would be 1.3%. That is as uncertain as the absorption near the edge.", "The shift exceeds the gap that it corrects, so the strength of the absorption near the edge is uncertain. Where that absorption is strong, the index is uncertain too, even at long wavelengths. In a magnet one shift for all transitions is crude, and those within an ion's own shell, which colour many such crystals, are missing.", "A weaker band lies below the main absorption, and the onset at 1 per μm may be either's.", "The remaining notes are on the crystal's structure and ground state.", "The magnetic order is undecided, since the lowest states are too close to rank with confidence.", "The gap depends on the order: in r²SCAN and on the same k-points, another state, with a net moment of 1.0 μB per formula unit, has a gap that is 0.10 eV narrower.", "Without a U, the gap in r²SCAN of a compound with moments on an open d shell can be several times too narrow."]}, "run_times": {"this_property": ["HSE06 single point with band energies (24 atoms, 24 k-points, bands at 2 k-points, spin-polarised): 35 s on 16 vCPUs (AMD EPYC).", "r²SCAN single point with independent-particle optics, 2 runs (24 atoms, 147 k-points, spin-polarised): 69 s (1 k-point for the optics, 81 empty bands) and 25 min (119 empty bands) on 16 vCPUs (AMD EPYC).", "Together these used 7.0 vCPU-hours."]}}